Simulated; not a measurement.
{"formula": "Co2MnSi", "space_group": "Fm-3m", "property": "dilute substitutional solute", "of": {"solute": "Ag"}, "method": {"name": "r²SCAN supercell, relaxed in a fixed cell and corrected for its strain", "program": "dft", "known_error": "In pure non-magnetic metals, plain r²SCAN missed 22 measured heats of solution by 0.13 eV on average and up to 0.5, 32 changes of volume by 0.6 Å³ and up to 3.8, with transition metals' the worst, and 18 bindings with a vacancy by 0.07 eV and up to 0.2, and all three heats at saturation were 0.3 to 0.7 eV too high; no compound was checked; no magnet was checked in this functional."}, "notes": ["One atom of Ag took the place of one of Co or Mn or Si in a ferromagnetic supercell of 64 atoms that repeats every 9.7 Å, and the atoms were relaxed in the fixed cell. Each of three unlike sites was calculated.", "No site between the atoms was calculated. Each relaxation kept its starting symmetry, so a lower form with less would have been missed. Zero-point motion and the entropy of vibrations are left out.", "The remaining notes are on the crystal's structure and ground state.", "r²SCAN can give a metal moments that are too large, or that the real one lacks, and can choose the wrong order."], "values": {"replaces": "Co", "heat_of_solution_from_its_element_eV": 1.79, "chemical_potential_of_the_replaced_atom_for_that_heat_from_its_element_eV": -0.57, "heat_of_solution_at_saturation_eV": 1.79, "change_of_volume_Å3_per_solute_atom": 10.9, "solute_moment_μB": 0.1}, "structure": {"cell": {"a": 5.584}, "sites": [["Co", "8c", 0.25, 0.25, 0.25], ["Mn", "4a", 0, 0, 0], ["Si", "4b", 0.5, 0.5, 0.5]], "relaxed_in": "r²SCAN", "starting_structure": "a calculated one from the Materials Project"}, "ground_state": {"method": "r²SCAN", "program": "dft", "energy_above_hull_meV_per_atom": 0, "magnetic_order": "ferromagnetic"}, "notes_on_the_results": {"notes": ["Its heat of solution on Co is 1.79 eV, counted from fcc Ag (space group Fm-3m). That is for the growth of the host that favours the solute most, with a chemical potential, counted from the element at 0 K, of −0.57 eV for Co, in equilibrium with solid MnCoSi from the Materials Project. It would be 2.28 eV on Mn and 2.62 eV on Si, in the growth that favours each. So those differences aren't site preferences. In a growth in which the host is poorest in Co, the Ag prefers the site of Co to that of Mn by 1.06 eV. In a growth in which the host is poorest in Mn, the Ag prefers the site of Mn to that of Co by 0.08 eV. In a growth in which the host is poorest in Si, the Ag prefers the site of Co to that of Si by 0.26 eV. None of the compounds of Ag that were calculated would form first in that growth, so the heat at saturation is the same. The higher that is, the less dissolves.", "Relaxing moves the nearest atoms: 4 Mn by 0.10 Å outwards on average; 4 Si by 0.13 Å outwards on average; 6 Co by 0.01 Å inwards on average. By the cell's stress and the host's bulk modulus, each atom of Ag would swell the crystal by 10.9 Å³, or 100% of a mean atom's volume. For the fixed cell's strain, 0.08 eV has been taken off its energy there. For so large a misfit, larger cells changed the heats by up to 0.2 eV in our tests. The Ag has a moment of 0.12 μB, along the host's. It changes the crystal's net moment by +2.00 μB."]}, "run_times": {"this_property": ["Choice of a supercell: 2 s on 16 vCPUs (Intel Xeon).", "r²SCAN single point, 3 runs (4 atoms, 3,456 k-points, spin-polarised): 6 to 8 s each on 4 vCPUs (AMD EPYC), summing to 21 s.", "r²SCAN single point, 9 runs (64 atoms, spin-polarised): from 24 s (3×3×3 k-mesh) to 3.5 min (6×6×6 k-mesh) on 16 vCPUs (AMD EPYC), summing to 10 min.", "r²SCAN relaxation in a fixed cell, 6 runs (64 atoms, 3×3×3 k-mesh, spin-polarised): from 30 s (4 steps) to 74 s (5 steps) on 16 vCPUs (AMD EPYC), summing to 4.8 min.", "Together these used 4.0 vCPU-hours.", "Its runs, timed or not, include those on the perfect crystal, but not any shared ones behind its elements' energies and its competing phases."]}}